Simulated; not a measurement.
{"formula": "YPd2Al", "space_group": "P6_3/mmc", "property": "surface energy and work function", "of": {"face": "(1 0 -1 1)", "terminations": ["Al, with Y at 0.29 Å beneath it as cut", "Y, with Pd at 0.56 Å beneath it as cut"]}, "method": {"name": "r²SCAN on a slab", "program": "dft", "known_error": "In our r²SCAN tests, work functions were 0.2 eV too low on average and up to 0.7 (37 faces of 16 crystals), and five elements' mean surface energies within 21% of measurement; compounds' are untested."}, "notes": ["The surface stress is rough: in our test on one face of a metal, it went from 0.8 to 1.9 N/m with the mesh and the thickness.", "The slab's two sides differ, so its energy and stress are their means, and any pair of numbers is in the order of the terminations.", "The slab is bare and stoichiometric. A learned potential (PET-OMat) chose its cut and starting positions, from which r²SCAN relaxed it, with its middle held. A reconstruction may have been missed, and no other thickness was tried."], "caution": "The crystal's structure or ground state is in some doubt; see the notes after the results.", "values": {"mean_surface_energy_J_per_m2": 1.56, "work_function_eV": [3.39, 3.12], "mean_tensile_surface_stress_averaged_over_directions_N_per_m": 0.9, "outer_atoms_move_out_from_slab_middle_A": [{"Al": -0.23}, {"Y": -0.3}]}, "structure": {"cell": {"a": 4.345, "c": 9.15}, "sites": [["Y", "2c", "1/3", "2/3", 0.25], ["Pd", "4f", "1/3", "2/3", 0.5777], ["Al", "2a", 0, 0, 0]], "relaxed_in": "r²SCAN", "starting_structure": "a calculated one from the Materials Project", "slab": {"atoms": 24, "thickness_A": 10.4, "surface_cell": {"a": 4.35, "b": 10.13, "gamma": 77.6}}}, "ground_state": {"method": "r²SCAN", "program": "dft", "energy_above_hull_meV_per_atom": 0, "magnetic_order": "none"}, "notes_on_the_results": {"notes": ["The cut breaks 16.3 Y–Al (3.40 Å), 14.0 Y–Pd (2.96 to 3.00 Å), 11.6 Pd–Al (2.61 Å) and 7.0 Pd–Pd (2.88 Å) bonds per nm², for the two new faces together.", "Another cut of this face gives 1.55 J/m².", "The remaining notes are on the crystal's structure and ground state.", "Learned potentials relaxed some other structures of this formula and put them higher, and DFT didn't calculate them, so one may still be lower."]}, "run_times": {"this_property": ["The learned potential PET-OMat, first guess at the structure, which DFT may not use (8 atoms): 7 s on 4 vCPUs (Intel Xeon).", "The learned potential PET-OMat, screening and relaxations of candidate slabs, 3 runs (at most 112 atoms): from 41 s (1 face) to 3.4 min (13 faces) on 16 vCPUs (AMD EPYC), summing to 4.8 min.", "r²SCAN relaxation in a fixed cell, 5 runs (cell with vacuum): from 19 s (16 atoms, 81 k-points, 5 steps) to 74 s (48 atoms, 18 k-points, 6 steps) on 16 vCPUs (AMD EPYC), summing to 3.6 min.", "r²SCAN single point, 6 runs: from 19 s (16 atoms, 169 k-points, cell with vacuum) to 77 s (24 atoms, 78 k-points, cell with vacuum) on 16 vCPUs (AMD EPYC), summing to 4.9 min.", "r²SCAN single point, 3 runs (8 atoms): from 21 s (1,352 k-points) to 2.3 min (1,482 k-points) on 4 vCPUs (AMD EPYC), summing to 3.7 min.", "Together these used 3.8 vCPU-hours.", "These runs were for 5 cuts of its faces together."]}}